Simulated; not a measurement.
{"formula": "Y5ZrIr6", "space_group": "Immm", "property": "relaxed structure and formation energy", "method": {"name": "r²SCAN", "program": "our DFT code", "known_error": "On alloys and other crystals with few anions or none in our tests, it missed measured formation enthalpies by 0.05 eV per atom and volumes by 1.5% on average. Its competing phases and elements may have used any of our builds. Put on one zero, their energies agreed within 0.13 meV per atom in nine of ten, but about one magnetic run in fifty ended in another state."}, "notes": ["A learned potential took the relaxation's first steps, and DFT finished it. No distortion of lower symmetry was looked for, except any that an order of spins or orbitals brings, so the crystal may be unstable against one.", "The values with spin–orbit coupling rest on a further run, with no atom moved. All the others leave it out. In our tests on six compounds, our DFT code and VASP differed by 0.01 eV per atom on average in the coupling's effect on the formation energy.", "The hull is built from a list of measured and predicted phases of these elements, in the same method. Most of those were relaxed by a learned potential and then loosely by DFT, which in a few left the potential's cell as it was.", "In our tests the cohesive energies of 22 transition metals missed by 0.4 eV per atom on average, and a compound carries its elements' errors in proportion.", "The states at the Fermi level are averaged over about 0.1 eV.", "A label such as Y1 counts that element's sites, in the structure's order.", "The formation energy is relative to hcp Y (ferromagnetic in r²SCAN, unlike the real metal; the moments lower that metal by about 40 meV per Y atom), ω-Zr (lower in r²SCAN than its usual form) and fcc Ir."], "caution": "Some of these results are doubtful; see the notes after them.", "structure": {"cell": {"a": 4.722, "b": 7.035, "c": 14.141}, "sites": [["Y", "2a", 0, 0, 0], ["Y", "4i", 0, 0, 0.3302], ["Y", "4j", 0.5, 0, 0.1643], ["Zr", "2d", 0.5, 0, 0.5], ["Ir", "4h", 0, 0.231, 0.5], ["Ir", "8l", 0, 0.2595, 0.1609]], "relaxed_in": "r²SCAN", "before_relaxation": {"source": "a guess, made by putting other elements into another crystal's structure, and relaxing or resizing it with learned potentials", "space_group": "Immm", "cell": {"a": 4.8, "b": 6.833, "c": 14.372}, "sites": [["Y", "2a", 0, 0, 0], ["Y", "4i", 0, 0, 0.3298], ["Y", "4j", 0.5, 0, 0.1652], ["Zr", "2d", 0.5, 0, 0.5], ["Ir", "4h", 0, 0.2326, 0.5], ["Ir", "8l", 0, 0.2591, 0.1596]]}}, "values": {"formation_energy_eV_per_atom": -0.871, "energy_above_hull_meV_per_atom": 21, "cohesive_energy_eV_per_atom": 6.62, "band_gap_eV": 0.0, "states_at_fermi_level_per_eV_per_atom": 0.37, "unenhanced_sommerfeld_coefficient_mJ_per_K2_per_mol_of_atoms": 0.86, "density_g_per_cm3": 11.94, "volume_Å3_per_atom": 19.57, "magnetic_order": "none", "formation_energy_with_spin_orbit_eV_per_atom": -0.849, "band_gap_with_spin_orbit_eV": 0.0, "states_at_fermi_level_with_spin_orbit_per_eV_per_atom": 0.37, "dimensions_of_bonding": 3, "is_polar": false, "nearest_neighbours_Å": {"Zr–Ir": 2.84, "Y–Ir": 2.9}, "neighbours": {"Y1": "8 Ir (4 at 2.92 and 4 at 3.03 Å), 4 Y at 3.31 Å and 2 Zr at 3.52 Å", "Y2": "8 Ir (2 at 2.90, 4 at 2.91 and 2 at 3.01 Å), 4 Y (2 at 3.33 and 2 at 3.52 Å) and 2 Zr at 3.37 Å", "Y3": "8 Ir (4 at 2.98 and 4 at 3.00 Å) and 6 Y (2 at 3.31, 2 at 3.33 and 2 at 3.52 Å)", "Zr": "8 Ir (4 at 2.84 and 4 at 2.87 Å) and 6 Y (4 at 3.37 and 2 at 3.52 Å)", "Ir1": "2 Zr at 2.87 Å, 6 Y (2 at 2.90, 2 at 3.00 and 2 at 3.03 Å) and 5 Ir (1 at 3.25 and 4 at 3.28 Å)", "Ir2": "1 Zr at 2.84 Å, 7 Y at 2.91 to 3.01 Å and 5 Ir (2 at 3.28, 1 at 3.38 and 2 at 3.45 Å)"}, "lowest_mixture_of_other_formulas": [{"formula": "Y2ZrIr3", "space_group": "P6_3/mmc", "share_of_atoms": 0.5, "formation_energy_eV_per_atom": -0.922, "structure_is_by_analogy": true}, {"formula": "Y4Ir3", "space_group": "R-3m", "share_of_atoms": 0.35, "formation_energy_eV_per_atom": -0.859, "structure_is_from": "Alexandria"}, {"formula": "YIr2", "space_group": "Fd-3m", "share_of_atoms": 0.15, "formation_energy_eV_per_atom": -0.872, "structure_is_from": "the Materials Project"}], "energy_above_that_mixture_meV_per_atom": 21}, "notes_on_the_results": {"notes": ["Another structure of this formula, one from Alexandria in space group Cmmm, lies 2 meV per atom above the crystal, which counts as a tie, and has nearly the same volume.", "The relaxed crystal is itself among the listed phases, one built by analogy with a form of Sc₅ZrIr₆.", "No lower state came from starting with parallel spins. The first, coarse run had moments, which died in the relaxation."]}, "run_times": {"relaxation_and_ground_state": ["The learned potential PET-MAD, first guess at the structure, which DFT may not use (12 atoms): 19 s on 4 vCPUs (AMD EPYC).", "Our DFT code, r²SCAN single point, 4 runs (12 atoms): from 11 s (135 k-points, light settings) to 25 s (135 k-points, spin-polarised, light settings) on 4 vCPUs (Intel Xeon), summing to 73 s.", "Our DFT code, r²SCAN single point (12 atoms, 432 k-points): 12 s on 16 vCPUs (Intel Xeon).", "Our DFT code, r²SCAN relaxation, 2 runs (12 atoms, 160 k-points, spin-polarised, 8 steps): 44 to 53 s each on 16 vCPUs (Intel Xeon).", "Our DFT code, r²SCAN single point with band energies (12 atoms, 192 k-points, bands at 175 k-points): 16 s on 16 vCPUs (Intel Xeon).", "Our DFT code, r²SCAN single point with density of states (12 atoms, 72 k-points, 576-point k-mesh for the density of states): 8 s on 16 vCPUs (Intel Xeon).", "Our DFT code, r²SCAN+SOC single point with density of states (12 atoms, 72 k-points, 576-point k-mesh for the density of states): 42 s on 16 vCPUs (Intel Xeon).", "Together these used 53 vCPU-minutes."]}}